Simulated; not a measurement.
{"guest": "Rh", "face": "θ-CuAl₂(001)", "about": "Rh in place of Cu, from the face inwards. That bears on whether it gathers at the face of a growing film of CuAl2, or is buried in it. The face was cut from the crystal with a = 6.04, c = 4.87 Å, with Al outermost.", "method": "Plane-wave PAW DFT in VASP 6.6.1, with its usual datasets at 450 eV. rev-vdW-DF2 made the structures, from the proposals of the learned potential PET-MAD. RPBE, BEEF-vdW and r²SCAN+rVV10 are single points on those, with all lengths scaled to each one's own lattice. The face is an ideal one, in a small cell with no other defect, and energies are electronic unless they say otherwise. The slab is Al48Cu20, 11.9 Å thick with its lowest 24 atoms held, in a cell of 0.73 nm² by 25.7 Å. Its k-mesh is 3×3 for structures and 4×4 shifted for energies, which are extrapolated from a Gaussian smearing of 0.2 eV, and have a dipole correction. The slab's runs have no spin, and each state was tested for a magnet from one start in rev-vdW-DF2. Against rev-vdW-DF2's, lengths are +1.1% in RPBE, +0.4% in BEEF-vdW, -1.1% in r²SCAN+rVV10. The guest is counted from solid Rh, and the atom that it replaces from solid Cu, which needn't be in equilibrium with this compound.", "search": "One Cu atom was replaced in each of 2 of its planes. At each site, PET-MAD relaxed 32 starts up to 1.5 Å off the site, and DFT the lowest one or two that stayed within 2.4 Å of it and left the other atoms on theirs. Any structure in which whole planes of the film had slid was set aside, even if lower, since these values are for the unfaulted film. The guest may be lower between the atoms, on top of the face, or where a neighbour has filled the site, none of which is sought here, and nor is any barrier.", "known_errors": ["Our check against measurements, mostly quoted ones, had only lone atoms in pure metals, with no halogen and only two on a lattice site. It added the interstitials' zero-point energies. For the deepest H's energy against the enthalpy of solution in the bulk, in 14 cases (H), rev-vdW-DF2 was off by a mean 0.11 eV (24% of their mean size), and by 21% in the changes between them, which met our mark. The first figure is 42% in RPBE, 52% in BEEF-vdW and 23% in r²SCAN+rVV10. For the face's state against the deepest, beside the enthalpy of segregation, in 15 cases (C, S, Si and H), rev-vdW-DF2 was off by a mean 0.29 eV (23% of their mean size), and by 56% in the changes between them, which missed our mark. The first figure is 25% in RPBE, 25% in BEEF-vdW and 30% in r²SCAN+rVV10. Those on a lattice site were off by 0.70 eV (50%) and 0.75 eV (79%), against measurements that we had marked beforehand as weak.", "In random samples, the differences between a case's states and tops moved by a mean 0.01 eV (1% of their mean size) and at most 0.10 eV, in 174 cases, with two more k-points each way in rev-vdW-DF2. Lone atoms' formation energies then moved by a mean 0.01 eV (1% of their mean size) and at most 0.14 eV, in 171 cases. The Bader charges' grid wasn't tested.", "Our DFT code, a second code with its own datasets, differed on the energies between states and tops by a mean 0.02 eV (1% of their mean size) and at most 0.14 eV, in 122 cases, and in r²SCAN+rVV10 by a mean 0.02 eV (1% of their mean size) and at most 0.15 eV, in 122 cases. It didn't repeat the formation energies.", "On lattice sites, a larger slab moved those differences in rev-vdW-DF2 by a mean 0.11 eV (13% of their mean size) and at most 0.53 eV, in 18 cases, and the formation energies by a mean 0.09 eV (5% of their mean size) and at most 0.59 eV, in 20 cases.", "Between the atoms, a larger slab moved those differences in rev-vdW-DF2 by a mean 0.08 eV (4% of their mean size) and at most 0.37 eV, in 9 cases, and the formation energies by a mean 0.05 eV (4% of their mean size) and at most 0.20 eV, in 9 cases.", "With three times the starts, on the same potential, 1 of 119 states and 1 of 15 tops were new or over 0.05 eV lower."], "sites": [{"site_under_the_outermost_atoms_Å": 1.0, "the_guest_lies": "in the site", "formation_energy_eV": {"rev-vdW-DF2": -1.83, "RPBE": -1.87, "BEEF-vdW": -1.84, "r²SCAN+rVV10": -1.95, "range": "0.12 eV, 6% of their mean size", "signs": "agree"}, "energy_over_that_at_3.5_Å_eV": {"rev-vdW-DF2": -0.11, "RPBE": -0.11, "BEEF-vdW": -0.11, "r²SCAN+rVV10": -0.18, "range": "0.07 eV, 55% of their mean size", "signs": "agree"}, "in_rev-vdW-DF2": {"move_off_the_site_Å": 0.05, "height_over_the_clean_face's_outermost_atoms_Å": -0.93, "nearest_neighbours_Å": {"Al": [2.49, 2.49, 2.49, 2.49, 2.62, 2.62, 2.62, 2.62], "Cu": [2.57]}, "bader_charge_e": -3.35, "largest_move_of_a_film_atom_Å": 0.16, "it_and_its_neighbours_Å": "Rh 0.00 0.00 -0.93; Al -0.92 2.11 0.02; Al 0.92 -2.11 0.01; Al 2.12 0.92 0.01; Al -2.11 -0.92 0.02; Cu 0.00 0.00 -3.50; Al -2.13 0.77 -2.26; Al -0.77 -2.13 -2.26; Al 2.13 -0.77 -2.26; Al 0.77 2.13 -2.26"}}, {"site_under_the_outermost_atoms_Å": 3.5, "the_guest_lies": "in the site", "formation_energy_eV": {"rev-vdW-DF2": -1.72, "RPBE": -1.76, "BEEF-vdW": -1.73, "r²SCAN+rVV10": -1.77, "range": "0.05 eV, 3% of their mean size", "signs": "agree"}, "in_rev-vdW-DF2": {"move_off_the_site_Å": 0.06, "height_over_the_clean_face's_outermost_atoms_Å": -3.41, "nearest_neighbours_Å": {"Al": [2.54, 2.54, 2.54, 2.54, 2.57, 2.57, 2.57, 2.57], "Cu": [2.54, 2.64]}, "bader_charge_e": -3.29, "largest_move_of_a_film_atom_Å": 0.2, "it_and_its_neighbours_Å": "Rh 0.00 0.00 -3.41; Al -2.12 -0.77 -2.24; Al 0.77 -2.12 -2.24; Al 2.12 0.77 -2.24; Al -0.77 2.12 -2.24; Cu 0.00 0.00 -5.95; Al 0.76 2.11 -4.66; Al 2.11 -0.76 -4.67; Al -0.76 -2.11 -4.66; Al -2.11 0.76 -4.66; Cu 0.00 0.00 -0.77"}}], "run_times": ["rev-vdW-DF2 single points on a crystal at several volumes in VASP, 3 runs (1 to 6 atoms): 361 to 532 s each on 16 vCPUs (AMD EPYC).", "RPBE single points on a crystal at several volumes in VASP, 3 runs (1 to 6 atoms): 24 to 125 s each on 16 vCPUs (AMD EPYC, Intel Xeon).", "BEEF-vdW single points on a crystal at several volumes in VASP, 3 runs (1 to 6 atoms): 242 to 625 s each on 16 vCPUs (AMD EPYC, Intel Xeon).", "r²SCAN+rVV10 single points on a crystal at several volumes in VASP, 3 runs (1 to 6 atoms): 81 to 693 s each on 16 vCPUs (AMD EPYC).", "a search with the learned potential PET-MAD, 3 runs (68 atoms): 61 to 65 s each on 16 vCPUs (AMD EPYC).", "rev-vdW-DF2 relaxation of a slab in VASP, with the learned potential PET-MAD choosing the steps, 4 runs (68 atoms): 654 to 927 s each on 16 vCPUs (AMD EPYC, Intel Xeon).", "rev-vdW-DF2 single point on a slab in VASP, with Bader's charges by critic2, 3 runs (68 atoms): 374 to 558 s each on 16 vCPUs (AMD EPYC, Intel Xeon).", "RPBE, BEEF-vdW and r²SCAN+rVV10 single points on a slab in VASP, 3 runs (68 atoms): 2,117 to 2,435 s each on 16 vCPUs (AMD EPYC, Intel Xeon).", "rev-vdW-DF2 test for spin in VASP, 3 runs (68 atoms): 1,599 to 2,636 s each on 16 vCPUs (AMD EPYC, Intel Xeon)."]}